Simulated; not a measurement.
{"formula": "Mg2Mn3O7", "space_group": "P-1", "property": "band gap", "method": {"name": "HSE06, without phonons or spin–orbit coupling", "program": "dft", "known_error": "In our tests on 44 magnetic insulators of 3d metals, HSE06 missed the measured gap, mostly an edge of absorption, by 0.7 eV on average, and was usually too wide."}, "notes": ["Whether the gap is direct is judged in the zone of the magnetic cell, which is twice as large as the crystal's primitive cell and folds its bands.", "The remaining notes are on the crystal's structure and ground state.", "r²SCAN+U can choose the wrong magnetic order, or give one to a crystal that really has none."], "values": {"band_gap_eV": 2.19, "gap_type": "indirect", "least_direct_gap_eV": 2.35, "sizes_of_the_largest_moments_within_atomic_spheres_μB": {"Mn": 3.26}}, "structure": {"cell": {"a": 6.024, "b": 6.471, "c": 7.727, "alpha": 114.34, "beta": 98.19, "gamma": 104.45}, "sites": [["Mg", "2i", 0.1606, 0.1617, 0.4363], ["Mg", "2i", 0.3215, 0.1939, 0.0334], ["Mn", "2i", 0.0792, 0.5831, 0.7264], ["Mn", "2i", 0.2238, 0.7142, 0.1433], ["Mn", "2i", 0.3588, 0.86, 0.5786], ["O", "2i", 0.0837, 0.7969, 0.3769], ["O", "2i", 0.0994, 0.3754, 0.0888], ["O", "2i", 0.168, 0.9243, 0.7561], ["O", "2i", 0.2299, 0.5241, 0.5181], ["O", "2i", 0.3498, 0.6372, 0.9328], ["O", "2i", 0.352, 0.0658, 0.2319], ["O", "2i", 0.463, 0.1818, 0.6137]], "relaxed_in": "r²SCAN+U (U = 1.7 eV on Mn)", "starting_structure": "a calculated one from the Materials Project"}, "ground_state": {"method": "r²SCAN+U", "program": "dft", "energy_above_hull_meV_per_atom": 51, "band_gap_eV": 0.92, "magnetic_order": "antiferromagnetic"}, "run_times": {"this_property": ["HSE06 single point with band energies (48 atoms, 16 k-points, bands at 4 k-points, spin-polarised): 1.7 min on 32 vCPUs (AMD EPYC)."]}}